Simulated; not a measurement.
{"formula": "MgGaTiO4", "space_group": "P4_122", "property": "band gap and magnetic moments under pressure", "method": {"name": "r²SCAN+U (U = 1.4 eV on Ti), from cells of slightly less and more volume with the shape and atoms relaxed, at 0 K", "program": "dft", "known_error": "In our tests of r²SCAN on nine mostly stiff crystals without moments, the gap's dE/d ln V was on average 1.0 eV from the measured one and its dE/dP 7 meV per GPa, though a soft crystal's error per GPa can be many times that, and those tests say nothing of a magnet's slopes."}, "notes": ["The remaining notes are on the crystal's structure and ground state.", "r²SCAN+U can choose the wrong magnetic order, or give one to a crystal that really has none.", "A U can give moments to a compound with one d electron that really has none, as it does the metal SrVO₃, and VO₂, whose ions really pair."], "caution": "Some of these results are doubtful; see the notes after them.", "structure": {"cell": {"a": 5.931, "c": 8.414}, "sites": [["Mg", "4a", 0, 0.2449, 0], ["Ga", "4c", 0.2478, 0.2478, 0.375], ["Ti", "4b", 0.5, 0.2456, 0], ["O", "8d", 0.0091, 0.2544, 0.7528], ["O", "8d", 0.2543, 0.4941, 0.9954]], "relaxed_in": "r²SCAN+U (U = 1.4 eV on Ti)", "starting_structure": "a calculated one from the Open Quantum Materials Database"}, "values": {"gap_slope_with_pressure_meV_per_GPa": null, "gap_slope_with_log_volume_eV": null, "least_direct_gap_slope_with_log_volume_eV": null, "log_moment_slope_with_log_volume": 0.25, "hydrostatic_bulk_modulus_GPa": 188}, "ground_state": {"method": "r²SCAN+U", "program": "dft", "energy_above_hull_meV_per_atom": 30, "band_gap_eV": 1.58, "magnetic_order": "antiferromagnetic"}, "notes_on_the_results": {"notes": ["With 2% less and more volume (steps of 0.02 in ln V), and the shape and atoms relaxed, in the same magnetic order, the pressure changes by +3.91 and −3.59 GPa, which is a bulk modulus of 188 GPa. Each 1% of volume changes a by 0.34% and c by 0.32%.", "The r²SCAN+U gap changes by −44 meV when squeezed and by +34 meV when stretched. Those make no single slope. The squeezed side alone gives a dE/d ln V of 2.20 eV and the stretched side 1.71, and neither counts as a result.", "The least direct gap changes by −45 meV when squeezed and by +35 meV when stretched. Those make no single slope. The squeezed side alone gives a dE/d ln V of 2.26 eV and the stretched side 1.76, and neither counts as a result.", "The integral of the spin density's size, which is 0.14 μB per atom, changes by −0.51% when squeezed and by +0.49% when stretched, so d ln m/d ln V is 0.25."]}, "run_times": {"this_property": ["r²SCAN+U relaxation in a fixed cell, 5 runs (28 atoms, 150 k-points, spin-polarised): from 30 s (2 steps) to 3.9 min (4 steps) on 16 vCPUs, summing to 8.7 min.", "r²SCAN+U single point with band energies, 3 runs (28 atoms, 150 k-points, bands at 25 k-points, spin-polarised): 21 to 33 s each on 16 vCPUs (AMD EPYC), summing to 76 s.", "Together these used 2.7 vCPU-hours."]}}